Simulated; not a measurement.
{"formula": "FeTe6O13", "space_group": "P-1", "property": "Bader charges", "method": {"name": "r²SCAN+U (U = 2.5 eV on Fe), with Bader's analysis of the density", "program": "our DFT code", "known_error": "In our tests on over 100 crystals, our DFT code's and VASP's mean charges of an element differed by 0.01 e in the median, and by about 0.3 e at most, in perchlorates, where our DFT code's match a calculation with all the electrons."}, "notes": ["A Bader charge is not an oxidation state: in a salt it's usually smaller, and in an alloy it also counts how the atoms share the space.", "Our own script averages the atoms' charges, and gives any maximum of the density on a bond between two like atoms of a non-metal or metalloid to those atoms.", "The values leave out spin–orbit coupling.", "The remaining notes are on the crystal's structure and ground state.", "The crystal's structure is within 0.1 Å of space group R-3.", "In our tests on oxides, the gap in r²SCAN with a U missed measured ones by 0.5 eV on average, and was about as often too wide as too narrow.", "r²SCAN+U can choose the wrong magnetic order, or give one to a crystal that really has none.", "With a U, an order of the d orbitals can distort a crystal far more than it really does."], "values": {"mean_charges_e": {"Fe": 1.55, "Te": 2.42, "O": -1.24}, "mean_basin_volumes_Å3": {"Fe": 9.9, "Te": 16.7, "O": 13.9}}, "structure": {"cell": {"a": 8.692, "b": 8.721, "c": 8.731, "alpha": 71.92, "beta": 72.01, "gamma": 72.11}, "sites": [["Fe", "2i", 0.2431, 0.2422, 0.2428], ["Te", "2i", 0.031, 0.9209, 0.3229], ["Te", "2i", 0.0777, 0.6773, 0.9706], ["Te", "2i", 0.1668, 0.4871, 0.5575], ["Te", "2i", 0.3248, 0.0295, 0.9202], ["Te", "2i", 0.4418, 0.8331, 0.5135], ["Te", "2i", 0.4876, 0.5577, 0.1663], ["O", "2i", 0.0441, 0.383, 0.1342], ["O", "2i", 0.101, 0.4224, 0.3973], ["O", "2i", 0.11, 0.8751, 0.8008], ["O", "2i", 0.1257, 0.1986, 0.8887], ["O", "2i", 0.1366, 0.0418, 0.3837], ["O", "2i", 0.1972, 0.699, 0.4453], ["O", "2i", 0.2003, 0.8889, 0.1253], ["O", "2i", 0.3001, 0.5551, 0.8045], ["O", "2i", 0.385, 0.1357, 0.0405], ["O", "2i", 0.3973, 0.1011, 0.422], ["O", "2i", 0.4118, 0.4112, 0.4109], ["O", "2i", 0.4213, 0.3975, 0.1016], ["O", "2i", 0.446, 0.196, 0.6983]], "relaxed_in": "r²SCAN+U (U = 2.5 eV on Fe)", "starting_structure": "a calculated one from the Materials Project"}, "ground_state": {"method": "r²SCAN+U", "program": "our DFT code", "energy_above_hull_meV_per_atom": 2, "magnetic_order": "antiferromagnetic"}, "notes_on_the_results": {"notes": ["The remaining notes are on the crystal's structure and ground state.", "The crystal's relaxation began in space group R-3 with 40 atoms in the primitive cell, and didn't keep that symmetry."]}, "run_times": {"this_property": ["Our DFT code, r²SCAN+U single point with Bader charges (40 atoms, 80 k-points, spin-polarised): 6.5 min on 16 vCPUs (AMD EPYC)."]}}